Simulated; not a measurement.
{"formula": "KLuSiS4", "space_group": "P2_1", "property": "electric field gradients and quadrupole couplings", "method": {"name": "r²SCAN", "program": "dft", "known_error": "In our tests on 74 crystals, 83 quadrupole couplings of various elements lay typically 10% from the measured ones, and within 25% four times in five, though small ones can be far off."}, "notes": ["The gradients are for atoms at rest. Vzz is the tensor's principal value of largest size. A coupling is the size of eQVzz/h, for the isotope's tabulated quadrupole moment Q (Stone, IAEA, INDC(NDS)-0833, 2021). A site's number counts its element's sites in the structure's order.", "Spin–orbit coupling is left out, which can move the gradients at and beside Lu. In our tests it moved some heavy elements' by next to nothing, and Bi's in Bi₂Se₃ by over half.", "The remaining notes are on the crystal's structure and ground state.", "The gap in r²SCAN is typically 20 to 30% too narrow, by our tests."], "caution": "The crystal's structure or ground state is in some doubt; see the notes after the results.", "structure": {"cell": {"a": 6.319, "b": 6.575, "c": 8.564, "beta": 107.51}, "sites": [["K", "2a", 0.2345, 0, 0.4362], ["Lu", "2a", 0.2697, 0.0218, 0.9506], ["Si", "2a", 0.2776, 0.4831, 0.1717], ["S", "2a", 0.0718, 0.4245, 0.9306], ["S", "2a", 0.078, 0.4846, 0.3279], ["S", "2a", 0.4781, 0.7505, 0.783], ["S", "2a", 0.4786, 0.7485, 0.1965]], "relaxed_in": "r²SCAN", "starting_structure": "a guess, made by putting other elements into another crystal's structure, and relaxing or resizing it with learned potentials"}, "values": {"sites": {"K": {"Vzz_1e21_V_per_m2": 0.88, "asymmetry": 0.53, "Vzz_axis": "at 55° to its shortest bond (to S)", "isotope": "39K", "quadrupole_coupling_size_MHz": 1.29, "highest_NQR_line_MHz": 0.673}, "Lu": {"Vzz_1e21_V_per_m2": 9.32, "asymmetry": 0.72, "isotope": "175Lu", "quadrupole_coupling_size_MHz": 786, "highest_NQR_line_MHz": 159}, "Si": {"Vzz_1e21_V_per_m2": -1.05, "asymmetry": 0.71}, "S1": {"Vzz_1e21_V_per_m2": 8.47, "asymmetry": 0.5, "isotope": "33S", "quadrupole_coupling_size_MHz": 14.2, "highest_NQR_line_MHz": 7.39}, "S2": {"Vzz_1e21_V_per_m2": 10.0, "asymmetry": 0.39, "isotope": "33S", "quadrupole_coupling_size_MHz": 16.8, "highest_NQR_line_MHz": 8.59}, "S3": {"Vzz_1e21_V_per_m2": 7.99, "asymmetry": 0.21, "isotope": "33S", "quadrupole_coupling_size_MHz": 13.4, "highest_NQR_line_MHz": 6.75}, "S4": {"Vzz_1e21_V_per_m2": 8.88, "asymmetry": 0.09, "isotope": "33S", "quadrupole_coupling_size_MHz": 14.9, "highest_NQR_line_MHz": 7.46}}}, "ground_state": {"method": "r²SCAN", "program": "dft", "energy_above_hull_meV_per_atom": 0, "magnetic_order": "none"}, "notes_on_the_results": {"notes": ["The remaining notes are on the crystal's structure and ground state.", "Learned potentials relaxed some other structures of this formula and put them higher, and DFT didn't calculate them, so one may still be lower."]}, "run_times": {"this_property": ["r²SCAN single point with electric field gradients (14 atoms, 120 k-points): 16 s on 16 vCPUs (Intel Xeon)."]}}